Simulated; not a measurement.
{"pair": "Tc–Tc", "atomic_numbers": [43, 43], "series": ["Short-range repulsion between Tc and another atom", "Short-range repulsion between two atoms of one element"], "about": "The energy of two neutral atoms as they're pushed together, over that of the separate atoms in the same method. It sets how an ion scatters and slows in plasma etching, sputtering and implantation. Each value is that of the lowest electronic state found with the nuclei at rest. A real collision can be too fast to stay in that state, and can eject electrons, and in a solid the neighbours change the last few eV.", "method": "All-electron calculations in PySCF, spin-unrestricted, with scalar relativity (spin-free X2C), Gaussian nuclei, density fitting and no spin–orbit coupling. The basis is Dyall's uncontracted all-electron triple-zeta one, to which we added even-tempered diffuse functions, and d and f functions in its gaps. It has no counterpoise correction. Of the functionals, r²SCAN is the main one, and only ωB97M-V has a term for dispersion.", "search": "At each distance r²SCAN searched the spins and the numbers of filled σ, π, δ and φ orbitals, in the like double-zeta basis, with real orbitals and the symmetry C2v. It moved one electron at a time, tried the neighbouring distances' configurations and orbitals, and tried opposite spins on the two atoms. The other methods ranked up to twelve of its configurations within 2 eV of its lowest, in that basis. Its own lowest few and each of theirs were then run in the triple-zeta basis, where each method gives its lowest. They all start from r²SCAN's orbitals, so they can miss a state that it puts higher or lacks, as where Hartree–Fock would part the two spins further, or slide into another of the same symmetry. No solution's stability was tested, so one may be a saddle point, and too high. For each free atom, up to eight within 2 eV were run in every method. A d-block atom was also run from every high-spin filling of its s and d orbitals, and of their hybrids. Under about 100 eV, Hartree–Fock then made a like search of its own for the pair, and gives the lower of its two results. MP2 and CCSD(T) weren't run on that search's states. Since r²SCAN doesn't keep Tc's d⁵s², every method, with MP2 and CCSD(T), was also run under about 15 eV from the free atoms' Hartree–Fock orbitals, with Tc in that state and any spins opposed, and gives its lowest result.", "correlated_methods": "CCSD(T) is unrestricted MP2 in the triple-zeta basis, plus the difference between CCSD(T) and MP2 in the double-zeta one, without its highest empty orbitals. For the pair it's the lowest over the configurations that are lowest in r²SCAN, ωB97M-V or MP2. A run with an amplitude over 0.6 has broken down, and isn't counted, for the pair or for an atom. CCSD(T) also needs the same Hartree–Fock determinant in both bases. So under 100 eV it isn't given where a jump in the difference between their MP2 correlation energies suggests otherwise, as at about 0.2% of points. MP2 and CCSD(T) correlate the outer 30 of the 86 electrons, and are given only at distances where a gap still lies between those and the rest. In MP2 tests of four heavy pairs that freeze shallow shells, that raised the repulsion by up to 4% at 20 to 110 eV, and by up to 16% at a few eV.", "formulas": "ZBL, Kr–C and Molière aren't calculations of this pair. They're the general screened Coulomb formulas that simulators of sputtering and implantation use, with the last two on Firsov's screening length, as in SDTrimSP's manual (Mutzke et al., report IPP 2019-02).", "numerical_checks": "A sample of 89 pairs was searched again, about twice as widely. Atoms with open d shells are the hardest to search, and there is one such atom in 39 of those pairs, and two in 14. Of the sample's 1845 distances, the second search was over 0.05 eV lower at 5 (at worst by 0.08 eV, for Mg–La at 2.2 Å, or 4% of its energy of 2.11 eV), and the first at 4 (at worst by 0.12 eV, for Br–Zr at 2 Å, or 7.1% of its energy of -1.67 eV). At 24 test geometries of 12 pairs, a much finer grid, exact integrals on the same density, and dropping fewer nearly dependent functions each moved r²SCAN's repulsion by at most 0.004 eV, and at most 0.7%.", "lab_check": "This sort of pair hasn't been checked against measurements, which we have only for pairs of noble gases. Pairs of noble gases missed our check against 26 curves of 14 pairs, which were fitted to the scattering of fast beams between 1954 and 1974, and mostly come from one review (Leonas, Sov. Phys. Usp. 15, 266 (1973)). At the middles of those curves, from 0.4 to 78 eV, r²SCAN's closest approach is off by a mean 5.4% (the mark was 5%, the signed mean is +3.7% and the worst 13%), CCSD(T)'s by 5.4% and the ZBL formula's by 9.7%. In its changes between pairs, of a mean 0.61 Å, r²SCAN is off by 21% (the mark was a third), with the right sign in 219 of the 222 over 0.1 Å.", "doubts": ["Some of these results are doubtful; see the notes after them."], "free_atoms_in_r²SCAN": {"Tc": {"spin": 5, "highest_filled_level_eV": -3.62}}, "energies_eV": [{"distance_Å": 0.3, "r²SCAN": 10920.6, "LDA": 10892.7, "PBE0": 10913.5, "ωB97M-V": 10919.8, "Hartree–Fock": 10935.9, "ZBL": 11231.6, "Kr–C": 10683.7, "Molière": 11352.7}, {"distance_Å": 0.35, "r²SCAN": 7470.9, "LDA": 7447.5, "PBE0": 7465.7, "ωB97M-V": 7470.9, "Hartree–Fock": 7487.8, "ZBL": 7519.1, "Kr–C": 7143.0, "Molière": 7941.8}, {"distance_Å": 0.4, "r²SCAN": 5238.8, "LDA": 5219.4, "PBE0": 5234.6, "ωB97M-V": 5238.3, "Hartree–Fock": 5252.6, "ZBL": 5210.2, "Kr–C": 4931.4, "Molière": 5729.0}, {"distance_Å": 0.45, "r²SCAN": 3679.7, "LDA": 3664.1, "PBE0": 3676.5, "ωB97M-V": 3678.9, "Hartree–Fock": 3691.3, "MP2": 3683.4, "CCSD(T)": 3685.1, "ZBL": 3711.3, "Kr–C": 3493.9, "Molière": 4224.0}, {"distance_Å": 0.5, "r²SCAN": 2667.6, "LDA": 2654.9, "PBE0": 2664.7, "ωB97M-V": 2666.7, "Hartree–Fock": 2675.7, "MP2": 2669.0, "CCSD(T)": 2670.4, "ZBL": 2703.6, "Kr–C": 2529.2, "Molière": 3164.9}, {"distance_Å": 0.6, "r²SCAN": 1511.8, "LDA": 1502.4, "PBE0": 1510.0, "ωB97M-V": 1511.5, "Hartree–Fock": 1519.0, "MP2": 1513.4, "CCSD(T)": 1514.8, "ZBL": 1511.7, "Kr–C": 1395.5, "Molière": 1838.2}, {"distance_Å": 0.7, "r²SCAN": 895.5, "LDA": 887.9, "PBE0": 894.1, "ωB97M-V": 895.4, "Hartree–Fock": 902.3, "MP2": 897.0, "CCSD(T)": 898.5, "ZBL": 890.9, "Kr–C": 811.8, "Molière": 1101.7}, {"distance_Å": 0.8, "r²SCAN": 524.6, "LDA": 518.3, "PBE0": 523.3, "ωB97M-V": 524.4, "Hartree–Fock": 531.3, "MP2": 525.1, "CCSD(T)": 526.7, "ZBL": 545.9, "Kr–C": 490.9, "Molière": 674.7}, {"distance_Å": 0.9, "r²SCAN": 304.3, "LDA": 299.4, "PBE0": 303.4, "ωB97M-V": 304.1, "Hartree–Fock": 310.4, "MP2": 304.1, "CCSD(T)": 305.8, "ZBL": 344.9, "Kr–C": 305.4, "Molière": 420.0}, {"distance_Å": 1.0, "r²SCAN": 178.1, "LDA": 174.0, "PBE0": 177.5, "ωB97M-V": 178.1, "Hartree–Fock": 184.0, "MP2": 177.2, "CCSD(T)": 179.2, "ZBL": 223.6, "Kr–C": 194.1, "Molière": 264.7}, {"distance_Å": 1.1, "r²SCAN": 104.8, "LDA": 101.0, "PBE0": 104.3, "ωB97M-V": 104.8, "Hartree–Fock": 111.2, "MP2": 103.4, "CCSD(T)": 105.9, "ZBL": 148.1, "Kr–C": 125.4, "Molière": 168.6}, {"distance_Å": 1.2, "r²SCAN": 60.7, "LDA": 57.04, "PBE0": 60.33, "ωB97M-V": 60.79, "Hartree–Fock": 67.61, "MP2": 58.9, "CCSD(T)": 61.5, "ZBL": 100.1, "Kr–C": 81.99, "Molière": 108.2}, {"distance_Å": 1.3, "r²SCAN": 33.82, "LDA": 30.14, "PBE0": 33.56, "ωB97M-V": 34.12, "Hartree–Fock": 41.17, "MP2": 31.35, "CCSD(T)": 34.54, "ZBL": 68.84, "Kr–C": 54.14, "Molière": 69.96}, {"distance_Å": 1.4, "r²SCAN": 17.42, "LDA": 13.71, "PBE0": 17.16, "ωB97M-V": 17.75, "Hartree–Fock": 25.19, "MP2": 14.15, "CCSD(T)": 17.91, "ZBL": 48.12, "Kr–C": 36.02, "Molière": 45.5}, {"distance_Å": 1.5, "r²SCAN": 7.58, "LDA": 3.876, "PBE0": 7.46, "ωB97M-V": 8.048, "Hartree–Fock": 16.01, "MP2": 3.363, "CCSD(T)": 8.079, "ZBL": 34.15, "Kr–C": 24.12, "Molière": 29.74}, {"distance_Å": 1.6, "r²SCAN": 1.927, "LDA": -1.762, "PBE0": 1.962, "ωB97M-V": 2.58, "Hartree–Fock": 10.77, "MP2": -3.457, "CCSD(T)": 2.176, "ZBL": 24.56, "Kr–C": 16.23, "Molière": 19.53}, {"distance_Å": 1.8, "r²SCAN": -2.525, "LDA": -6.186, "PBE0": -2.21, "ωB97M-V": -1.475, "Hartree–Fock": 6.119, "MP2": -10.86, "CCSD(T)": -2.392, "ZBL": 13.17, "Kr–C": 7.445, "Molière": 8.516}, {"distance_Å": 2.0, "r²SCAN": -2.914, "LDA": -6.448, "PBE0": -2.486, "ωB97M-V": -1.736, "Hartree–Fock": 4.108, "MP2": -12.46, "CCSD(T)": -2.551, "ZBL": 7.341, "Kr–C": 3.461, "Molière": 3.76}], "closest_approach": {"about": "The turning point of a head-on collision with that energy in the centre-of-mass frame, by interpolating each method's energies.", "values": [{"energy_eV": 1, "distance_Å": {"r²SCAN": 1.625, "LDA": 1.543, "PBE0": 1.627, "ωB97M-V": 1.645, "MP2": 1.53, "CCSD(T)": 1.63, "ZBL": 2.759, "Kr–C": 2.33, "Molière": 2.329}, "formulas'_errors_in_%_of_r²SCAN's_distance": {"ZBL": 69.8, "Kr–C": 43.4, "Molière": 43.4}, "of_the_methods_but_Hartree–Fock": {"spread_in_%_of_r²SCAN's_distance": 7.1, "against_ZBL": "all stop the atoms closer together"}}, {"energy_eV": 3, "distance_Å": {"r²SCAN": 1.575, "LDA": 1.512, "PBE0": 1.575, "ωB97M-V": 1.589, "MP2": 1.504, "CCSD(T)": 1.581, "ZBL": 2.328, "Kr–C": 2.038, "Molière": 2.056}, "formulas'_errors_in_%_of_r²SCAN's_distance": {"ZBL": 47.8, "Kr–C": 29.4, "Molière": 30.5}, "of_the_methods_but_Hartree–Fock": {"spread_in_%_of_r²SCAN's_distance": 5.4, "against_ZBL": "all stop the atoms closer together"}}, {"energy_eV": 10, "distance_Å": {"r²SCAN": 1.47, "LDA": 1.432, "PBE0": 1.468, "ωB97M-V": 1.475, "Hartree–Fock": 1.622, "MP2": 1.433, "CCSD(T)": 1.476, "ZBL": 1.893, "Kr–C": 1.724, "Molière": 1.761}, "formulas'_errors_in_%_of_r²SCAN's_distance": {"ZBL": 28.8, "Kr–C": 17.3, "Molière": 19.8}, "of_the_methods_but_Hartree–Fock": {"spread_in_%_of_r²SCAN's_distance": 3.0, "against_ZBL": "all stop the atoms closer together"}}, {"energy_eV": 30, "distance_Å": {"r²SCAN": 1.319, "LDA": 1.301, "PBE0": 1.318, "ωB97M-V": 1.321, "Hartree–Fock": 1.364, "MP2": 1.306, "CCSD(T)": 1.323, "ZBL": 1.539, "Kr–C": 1.445, "Molière": 1.498}, "formulas'_errors_in_%_of_r²SCAN's_distance": {"ZBL": 16.6, "Kr–C": 9.6, "Molière": 13.5}, "of_the_methods_but_Hartree–Fock": {"spread_in_%_of_r²SCAN's_distance": 1.7, "against_ZBL": "all stop the atoms closer together"}}, {"energy_eV": 100, "distance_Å": {"r²SCAN": 1.109, "LDA": 1.102, "PBE0": 1.108, "ωB97M-V": 1.109, "Hartree–Fock": 1.121, "MP2": 1.106, "CCSD(T)": 1.111, "ZBL": 1.2, "Kr–C": 1.153, "Molière": 1.218}, "formulas'_errors_in_%_of_r²SCAN's_distance": {"ZBL": 8.3, "Kr–C": 4.0, "Molière": 9.9}, "of_the_methods_but_Hartree–Fock": {"spread_in_%_of_r²SCAN's_distance": 0.8, "against_ZBL": "all stop the atoms closer together"}}, {"energy_eV": 300, "distance_Å": {"r²SCAN": 0.903, "LDA": 0.9, "PBE0": 0.902, "ωB97M-V": 0.903, "Hartree–Fock": 0.906, "MP2": 0.902, "CCSD(T)": 0.904, "ZBL": 0.932, "Kr–C": 0.904, "Molière": 0.973}, "formulas'_errors_in_%_of_r²SCAN's_distance": {"ZBL": 3.2, "Kr–C": 0.1, "Molière": 7.8}, "of_the_methods_but_Hartree–Fock": {"spread_in_%_of_r²SCAN's_distance": 0.4, "against_ZBL": "all stop the atoms closer together"}}, {"energy_eV": 1000, "distance_Å": {"r²SCAN": 0.679, "LDA": 0.677, "PBE0": 0.679, "ωB97M-V": 0.679, "Hartree–Fock": 0.68, "MP2": 0.679, "CCSD(T)": 0.679, "ZBL": 0.677, "Kr–C": 0.661, "Molière": 0.719}, "formulas'_errors_in_%_of_r²SCAN's_distance": {"ZBL": -0.2, "Kr–C": -2.7, "Molière": 6.0}, "of_the_methods_but_Hartree–Fock": {"spread_in_%_of_r²SCAN's_distance": 0.3, "against_ZBL": "they disagree on the sign"}}, {"energy_eV": 3000, "distance_Å": {"r²SCAN": 0.4812, "LDA": 0.4805, "PBE0": 0.4811, "ωB97M-V": 0.4812, "Hartree–Fock": 0.4817, "MP2": 0.4813, "CCSD(T)": 0.4814, "ZBL": 0.4832, "Kr–C": 0.4732, "Molière": 0.51}, "formulas'_errors_in_%_of_r²SCAN's_distance": {"ZBL": 0.4, "Kr–C": -1.7, "Molière": 5.9}, "of_the_methods_but_Hartree–Fock": {"spread_in_%_of_r²SCAN's_distance": 0.2, "against_ZBL": "all stop the atoms closer together"}}]}, "momentum_transfer_cross_section": {"about": "The classical scattering integral of 1 − cos θ over the impact area, at that energy in the centre-of-mass frame, by our own quadrature. A calculated curve counts only where it's positive, so the pair's attraction is left out. The nuclear stopping is the energy that the moving atom loses to one at rest, integrated over the impact area, and so is that area times half its loss in a head-on collision. It's for the elements' mean masses, and leaves out electronic stopping.", "values": [{"energy_eV": 100, "area_Å²": {"r²SCAN": 4.35, "LDA": 4.3, "PBE0": 4.35, "ωB97M-V": 4.35, "MP2": 4.34, "CCSD(T)": 4.37, "ZBL": 5.25, "Kr–C": 4.79, "Molière": 5.28}, "formulas'_errors_in_%_of_r²SCAN's_area": {"ZBL": 20.5, "Kr–C": 10.1, "Molière": 21.2}, "nuclear_stopping": {"Tc on Tc": {"energy_in_the_laboratory_eV": 200, "eV_Å²": {"r²SCAN": 435.0, "ZBL": 525.0}}}}, {"energy_eV": 300, "area_Å²": {"r²SCAN": 2.96, "LDA": 2.95, "PBE0": 2.96, "ωB97M-V": 2.96, "MP2": 2.97, "CCSD(T)": 2.97, "ZBL": 3.23, "Kr–C": 3.03, "Molière": 3.46}, "formulas'_errors_in_%_of_r²SCAN's_area": {"ZBL": 9.1, "Kr–C": 2.3, "Molière": 16.9}, "nuclear_stopping": {"Tc on Tc": {"energy_in_the_laboratory_eV": 600, "eV_Å²": {"r²SCAN": 889.0, "ZBL": 970.0}}}}, {"energy_eV": 1000, "area_Å²": {"r²SCAN": 1.76, "LDA": 1.75, "PBE0": 1.76, "ωB97M-V": 1.76, "MP2": 1.76, "CCSD(T)": 1.76, "ZBL": 1.77, "Kr–C": 1.68, "Molière": 1.99}, "formulas'_errors_in_%_of_r²SCAN's_area": {"ZBL": 0.6, "Kr–C": -4.5, "Molière": 12.7}, "nuclear_stopping": {"Tc on Tc": {"energy_in_the_laboratory_eV": 2000, "eV_Å²": {"r²SCAN": 1760.0, "ZBL": 1770.0}}}}, {"energy_eV": 3000, "area_Å²": {"r²SCAN": 0.942, "LDA": 0.94, "PBE0": 0.942, "ωB97M-V": 0.942, "MP2": 0.944, "CCSD(T)": 0.943, "ZBL": 0.939, "Kr–C": 0.898, "Molière": 1.06}, "formulas'_errors_in_%_of_r²SCAN's_area": {"ZBL": -0.4, "Kr–C": -4.8, "Molière": 12.4}, "nuclear_stopping": {"Tc on Tc": {"energy_in_the_laboratory_eV": 6000, "eV_Å²": {"r²SCAN": 2830.0, "ZBL": 2820.0}}}}]}, "electronic_states": {"about": "In r²SCAN. The screening is the energy as a share of the bare nuclei's repulsion. The spin is the excess of electrons with one spin over those with the other, or 2S. Where S² is well over S(S + 1), the determinant mixes several spin states, and its spin needn't be the true ground state's. Other methods' spins are given where their lowest configuration's differs. A dipole is positive if the second atom's end is. The next configuration's energy is over the lowest's, and is given only where one that was run lies within 1 eV. It has to differ in its numbers of σ, π, δ or φ electrons, or of doubly filled orbitals.", "values": [{"distance_Å": 0.3, "screening": 0.123, "electrons": "32 σ, 38 π, 12 δ, 4 φ", "spin": 2, "S²": 2.01, "highest_filled_level_eV": -4.86, "starts_tried": 13}, {"distance_Å": 0.35, "screening": 0.0982, "electrons": "32 σ, 38 π, 12 δ, 4 φ", "spin": 2, "S²": 2.01, "highest_filled_level_eV": -3.51, "starts_tried": 14}, {"distance_Å": 0.4, "screening": 0.0787, "electrons": "34 σ, 36 π, 12 δ, 4 φ", "spin": 2, "S²": 2.4, "highest_filled_level_eV": -2.65, "spin_in_other_methods": {"LDA": 0, "Hartree–Fock": 4}, "next_configuration_eV": 0.15, "starts_tried": 29}, {"distance_Å": 0.45, "screening": 0.0622, "electrons": "36 σ, 36 π, 12 δ, 2 φ", "spin": 0, "S²": 1.0, "highest_filled_level_eV": -3.75, "spin_in_other_methods": {"LDA": 2, "PBE0": 2, "ωB97M-V": 2, "Hartree–Fock": 2, "MP2": 2, "CCSD(T)": 2}, "next_configuration_eV": 0.29, "starts_tried": 29}, {"distance_Å": 0.5, "screening": 0.0501, "electrons": "36 σ, 38 π, 12 δ", "spin": 2, "S²": 2.02, "highest_filled_level_eV": -4.61, "next_configuration_eV": 0.22, "starts_tried": 32}, {"distance_Å": 0.6, "screening": 0.0341, "electrons": "36 σ, 38 π, 12 δ", "spin": 4, "S²": 6.0, "highest_filled_level_eV": -3.91, "spin_in_other_methods": {"LDA": 2}, "next_configuration_eV": 0.22, "starts_tried": 25}, {"distance_Å": 0.7, "screening": 0.0235, "electrons": "36 σ, 38 π, 12 δ", "spin": 4, "S²": 6.0, "highest_filled_level_eV": -4.02, "spin_in_other_methods": {"LDA": 2}, "next_configuration_eV": 0.18, "starts_tried": 23}, {"distance_Å": 0.8, "screening": 0.0158, "electrons": "36 σ, 38 π, 12 δ", "spin": 2, "S²": 2.02, "highest_filled_level_eV": -4.29, "spin_in_other_methods": {"Hartree–Fock": 4}, "next_configuration_eV": 0.69, "starts_tried": 16}, {"distance_Å": 0.9, "screening": 0.0103, "electrons": "36 σ, 38 π, 12 δ", "spin": 2, "S²": 2.03, "highest_filled_level_eV": -4.15, "next_configuration_eV": 0.53, "starts_tried": 17}, {"distance_Å": 1.0, "screening": 0.00669, "electrons": "36 σ, 38 π, 12 δ", "spin": 2, "S²": 2.03, "highest_filled_level_eV": -4.17, "spin_in_other_methods": {"Hartree–Fock": 4}, "next_configuration_eV": 0.23, "starts_tried": 23}, {"distance_Å": 1.1, "screening": 0.00433, "electrons": "36 σ, 37 π, 13 δ", "spin": 0, "S²": 1.02, "highest_filled_level_eV": -3.63, "spin_in_other_methods": {"LDA": 2, "PBE0": 2, "ωB97M-V": 2, "Hartree–Fock": 4, "MP2": 2, "CCSD(T)": 2}, "next_configuration_eV": 0.06, "starts_tried": 17}, {"distance_Å": 1.2, "screening": 0.00274, "electrons": "37 σ, 36 π, 13 δ", "spin": 2, "S²": 2.01, "highest_filled_level_eV": -3.47, "next_configuration_eV": 0.19, "starts_tried": 39}, {"distance_Å": 1.3, "screening": 0.00165, "electrons": "37 σ, 36 π, 13 δ", "spin": 2, "S²": 2.01, "highest_filled_level_eV": -3.27, "next_configuration_eV": 0.08, "starts_tried": 40}, {"distance_Å": 1.4, "screening": 0.000916, "electrons": "36 σ, 36 π, 14 δ", "spin": 2, "S²": 2.01, "highest_filled_level_eV": -3.1, "next_configuration_eV": 0.36, "starts_tried": 33}, {"distance_Å": 1.5, "screening": 0.000427, "electrons": "36 σ, 36 π, 14 δ", "spin": 2, "S²": 2.13, "highest_filled_level_eV": -3.07, "next_configuration_eV": 0.46, "starts_tried": 34}, {"distance_Å": 1.6, "screening": 0.000116, "electrons": "36 σ, 36 π, 14 δ", "spin": 2, "S²": 2.01, "highest_filled_level_eV": -3.31, "spin_in_other_methods": {"Hartree–Fock": 0}, "next_configuration_eV": 0.51, "starts_tried": 33}, {"distance_Å": 1.8, "screening": -0.000171, "electrons": "36 σ, 36 π, 14 δ", "spin": 2, "S²": 2.01, "highest_filled_level_eV": -3.7, "spin_in_other_methods": {"Hartree–Fock": 0}, "next_configuration_eV": 0.49, "starts_tried": 37}, {"distance_Å": 2.0, "screening": -0.000219, "electrons": "36 σ, 36 π, 14 δ", "spin": 0, "S²": 1.28, "highest_filled_level_eV": -3.72, "spin_in_other_methods": {"LDA": 2}, "next_configuration_eV": 0.47, "starts_tried": 39}]}, "convergence_with_the_basis": [{"distance_Å": 0.5, "r²SCAN_eV": {"double_zeta": 2679.9, "triple_zeta": 2667.6, "quadruple_zeta": 2661.9}, "triple_over_quadruple_in_%": 0.2}, {"distance_Å": 0.9, "r²SCAN_eV": {"double_zeta": 305.4, "triple_zeta": 304.3, "quadruple_zeta": 302.2}, "triple_over_quadruple_in_%": 0.7}, {"distance_Å": 1.3, "r²SCAN_eV": {"double_zeta": 34.6, "triple_zeta": 33.82, "quadruple_zeta": 33.46}, "triple_over_quadruple_in_%": 1.1}, {"distance_Å": 1.6, "r²SCAN_eV": {"double_zeta": 2.3, "triple_zeta": 1.927, "quadruple_zeta": 1.873}, "triple_over_quadruple_in_%": 2.9}], "against_VASP": {"about": "How close VASP's PAW files can come. These are other runs than those above: r²SCAN without spin and with Fermi smearing of 0.3 eV, for the pair and its atoms, so that both codes treat spin and occupations alike. The values are free energies. VASP had its PBE-made files, a cubic box of 11 Å and the stated cutoff. Its error is against PySCF with all electrons, and includes those of its frozen cores, its overlapping spheres, its cutoff and its box, and that of PySCF's basis. The box's reached 3.5% in tests with Cs, at 3 eV. VASP's error is given as a percentage only where the all-electron repulsion is over 3 eV. A null is a run that didn't converge or finish, as VASP's may not where its spheres overlap far.", "values": [{"distance_Å": 1.0, "all_electrons_eV": 172.6, "VASP_eV": {"Tc at 400 eV": -5.78, "Tc_pv at 400 eV": 179.2, "Tc_sv_GW at 900 eV": 194.2}, "error_in_%": {"Tc at 400 eV": -103.3, "Tc_pv at 400 eV": 3.8, "Tc_sv_GW at 900 eV": 12.5}}, {"distance_Å": 1.1, "all_electrons_eV": 98.98, "VASP_eV": {"Tc at 400 eV": -13.58, "Tc_pv at 400 eV": 102.9, "Tc_sv_GW at 900 eV": 109.1}, "error_in_%": {"Tc at 400 eV": -113.7, "Tc_pv at 400 eV": 4.0, "Tc_sv_GW at 900 eV": 10.2}}, {"distance_Å": 1.2, "all_electrons_eV": 54.97, "VASP_eV": {"Tc at 400 eV": -15.41, "Tc_pv at 400 eV": 56.86, "Tc_sv_GW at 900 eV": 59.21}, "error_in_%": {"Tc at 400 eV": -128.0, "Tc_pv at 400 eV": 3.4, "Tc_sv_GW at 900 eV": 7.7}}, {"distance_Å": 1.3, "all_electrons_eV": 28.18, "VASP_eV": {"Tc at 400 eV": -14.56, "Tc_pv at 400 eV": 29.77, "Tc_sv_GW at 900 eV": 30.04}, "error_in_%": {"Tc at 400 eV": -151.7, "Tc_pv at 400 eV": 5.7, "Tc_sv_GW at 900 eV": 6.6}}, {"distance_Å": 1.4, "all_electrons_eV": 11.87, "VASP_eV": {"Tc at 400 eV": -13.06, "Tc_pv at 400 eV": 13.5, "Tc_sv_GW at 900 eV": 12.66}, "error_in_%": {"Tc at 400 eV": -210.1, "Tc_pv at 400 eV": 13.8, "Tc_sv_GW at 900 eV": 6.7}}, {"distance_Å": 1.5, "all_electrons_eV": 2.136, "VASP_eV": {"Tc at 400 eV": -11.93, "Tc_pv at 400 eV": 3.478, "Tc_sv_GW at 900 eV": 2.429}}, {"distance_Å": 1.6, "all_electrons_eV": -3.453, "VASP_eV": {"Tc at 400 eV": -11.24, "Tc_pv at 400 eV": -2.522, "Tc_sv_GW at 900 eV": -3.353}}, {"distance_Å": 1.8, "all_electrons_eV": -7.865, "VASP_eV": {"Tc at 400 eV": -10.18, "Tc_pv at 400 eV": -7.526, "Tc_sv_GW at 900 eV": -7.831}}, {"distance_Å": 2.0, "all_electrons_eV": -8.181, "VASP_eV": {"Tc at 400 eV": -8.853, "Tc_pv at 400 eV": -8.127, "Tc_sv_GW at 900 eV": -8.155}}, {"distance_Å": 2.2, "all_electrons_eV": -7.136, "VASP_eV": {"Tc at 400 eV": -7.318, "Tc_pv at 400 eV": -7.154, "Tc_sv_GW at 900 eV": -7.116}}]}, "notes_on_the_results": {"doubts": ["r²SCAN's lowest free Tc atom has a hybrid of s and dz², where Hartree–Fock's and CCSD(T)'s is d⁵s². So their curves end in unlike atoms, and r²SCAN's last few eV are less sure, as are the formulas' errors against them.", "At 1.5 Å a coupled-cluster amplitude is over 0.25, so one determinant describes the pair poorly, and MP2 and CCSD(T) are less sure there.", "At 1.4, 1.5, 1.6, 1.8, 2 Å MP2 is over 1.5 eV and over 10% from CCSD(T), so its second order isn't enough there."]}, "run_times": ["a free atom's levels in PySCF, in r²SCAN and then Hartree–Fock, to choose its frozen core (1 atoms): 6 s on 16 vCPUs (AMD EPYC).", "all-electron runs of a free atom in PySCF: a search of its configurations in r²SCAN, and then LDA, PBE0, ωB97M-V, Hartree–Fock, MP2 and CCSD(T) (1 atoms): 128 s on 16 vCPUs (AMD EPYC).", "all-electron runs of the pair at each distance in PySCF: a search of its configurations in r²SCAN, and then LDA, PBE0, ωB97M-V, Hartree–Fock, MP2 and CCSD(T) (2 atoms): 7,539 s on 32 vCPUs (AMD EPYC).", "a search of the pair's configurations, in all-electron Hartree–Fock in PySCF (2 atoms): 3,150 s on 16 vCPUs (Intel Xeon).", "all-electron runs of a free atom in PySCF, from each high-spin filling of its s and d orbitals: r²SCAN, LDA, PBE0, ωB97M-V, Hartree–Fock, MP2 and CCSD(T) (1 atoms): 650 s on 16 vCPUs (Intel Xeon).", "all-electron runs of the pair in PySCF, in each method, from its free atoms' Hartree–Fock orbitals (2 atoms): 1,745 s on 16 vCPUs (AMD EPYC).", "all-electron r²SCAN single points without spin in PySCF, of the pair and its atoms (2 atoms): 228 s on 16 vCPUs (AMD EPYC)."]}